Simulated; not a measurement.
{"formula": "Te", "space_group": "P3_121", "property": "a dopant's or impurity's charge states, levels and formation energy", "of": {"defect": "interstitial Ru"}, "series": ["Guests between the atoms in Te (P3_121)", "Ru between the atoms in different crystals"], "results": {"r²SCAN+rVV10": {"method": {"name": "r²SCAN+rVV10 supercell at one k-point, searched from several starting structures in PBEsol, corrected for its size, and set against HSE06's band edges, with the energies of the states that are stable or nearly so from a larger supercell of 117 atoms at four k-points", "program": "VASP 6.6.1 for the supercells and the alignment of the band edges, and our DFT code for the host's permittivities, gap in HSE06 and competing phases, with our own scripts for the search, the relaxations and the size correction", "known_error": "As it's run here, against 10 measured levels of interstitials (all in Si or Ge), this method was 0.08 eV off on average, or 7% of the gap (18% at worst), where guessing mid-gap is 27% off. Any that it didn't find in the gap (2) count as at its edge. That passed our mark. As it's run here, against 33 measured levels of 4d and 5d metals on a site (21 in Si or Ge), this method was 0.18 eV off on average, or 14% of the gap (35% at worst), and mostly too high, where guessing mid-gap is 26% off. Any that it didn't find in the gap (5) count as at its edge. That passed our mark. For impurities of all sorts it missed our pass mark in Ge, since it lacked over a fifth of the levels and it often mistook the change from one guest to another: 29 levels were 24% of the gap off on average, and mostly too high. The tests of the method as it's run here weren't blind: the calculation, and our rules for which values count, were refined after results on those cases had been seen, though nothing was fitted to them. Formation energies were checked only for 8 interstitial 3d metals in Si, and were 0.43 eV (16%) from measured ones on average, and mostly too low.", "formation_energies": "They are VASP's, all shifted by under 0.01 eV, which is our DFT code's difference from it on single points at a charge of +1, each with its own elements. That is because VASP's PAW files here are lighter."}, "values": {"host_band_gap_in_HSE06_eV": 0.61, "stable_charges": [2, 1, 0, -1], "transition_levels": [{"charges": "+2/+1", "above_valence_band_eV": 0.23, "below_conduction_band_eV": 0.39}, {"charges": "+1/0", "above_valence_band_eV": 0.38, "below_conduction_band_eV": 0.23}, {"charges": "0/-1", "above_valence_band_eV": 0.46, "below_conduction_band_eV": 0.16}], "formation_energy_with_fermi_level_at_valence_band_top_eV": {"+2": 2.05, "+1": 2.27, "0": 2.65, "-1": 3.1, "-2": 4.09}, "formation_energy_with_fermi_level_in_mid_gap_eV": 2.58, "growth_for_these_energies": {"favours_the_defect": "most", "chemical_potentials_from_elements_at_0_K_eV": {"Ru": -1.24}, "in_equilibrium_with": ["solid RuTe₂ from the Materials Project"]}, "unpaired_electrons": {"+2": 0, "+1": 1, "0": null, "-1": 1}, "capture_of_a_carrier": {"check_of_the_relaxation_energy": {"method": "r²SCAN+rVV10 in VASP, on its own structures, corrected for each cell's size", "in_the_first_supercell_at_one_k_point_eV": 0.06, "in_117_atoms_with_four_k_points_eV": 0.06}, "charge_before": 0, "captures": "hole", "zero_phonon_line_eV": 0.38, "relaxation_energy_eV": 0.06, "mean_phonon_energy_meV": null, "huang_rhys_factor": null, "classical_barrier_to_nonradiative_capture_eV": null, "emission_peak_if_radiative_eV": 0.32, "emission_width_at_300_K_eV": 0.13}}, "bader_charges": {"method": "Bader's partition of r²SCAN+rVV10's density in our DFT code, on VASP's structures and spins, in units of e. They are usually much smaller than formal charges.", "by_the_cell's_charge": {"+2": {"guest": -0.04, "nearest_neighbours": [{"element": "Te", "count": 6, "mean_charge": 0.08, "in_the_perfect_crystal": 0.0}]}, "+1": {"guest": -0.06, "nearest_neighbours": [{"element": "Te", "count": 6, "mean_charge": 0.06, "in_the_perfect_crystal": 0.0}]}, "0": {"guest": -0.11, "nearest_neighbours": [{"element": "Te", "count": 6, "mean_charge": 0.04, "in_the_perfect_crystal": 0.0}]}, "−1": {"guest": -0.12, "nearest_neighbours": [{"element": "Te", "count": 6, "mean_charge": 0.0, "in_the_perfect_crystal": 0.0}]}}}, "second_code": {"method": "Our DFT code repeated the stable states in r²SCAN+rVV10 as single points on VASP's structures and spins, with its own PAW files and its own energies of the elements. It then searched each for a lower electronic state, with the spin free and the atoms held. The structures, the band edges, any change in a larger supercell and any hydrogen-like estimate are taken from the first calculation, so those aren't checked.", "levels_above_valence_band": {"(+2/+1)": {"VASP_eV": 0.23, "dft_eV": 0.23, "difference_as_percent_of_the_gap": 0.8}, "(+1/0)": {"VASP_eV": 0.38, "dft_eV": 0.4, "difference_as_percent_of_the_gap": 2.8}, "(0/−1)": {"VASP_eV": 0.46, "dft_eV": 0.46, "difference_as_percent_of_the_gap": 1.3}}, "formation_energy_from_the_elements_in_mid_gap": {"VASP_eV": 1.34, "dft_eV": 1.34, "difference_as_percent": 0.2}, "search_by_charge": {"+2": "It found no state more than 0.05 eV lower.", "+1": "It found no state more than 0.05 eV lower.", "0": "It found no state more than 0.05 eV lower.", "−1": "It found no state more than 0.05 eV lower."}}}, "HSE06": {"method": {"name": "HSE06 supercell at one k-point, with the atoms relaxed from where r²SCAN+rVV10 left them after a search in PBEsol, and corrected for its size, with r²SCAN+rVV10's changes of energy in a larger supercell of 117 atoms at four k-points", "program": "Our DFT code, after the semilocal runs in VASP 6.6.1, with our own scripts for the search, the relaxations and the size correction", "known_error": "As it's run here, against 9 measured levels of interstitials (all in Si or Ge), this method was 0.13 eV off on average, or 12% of the gap (28% at worst), where guessing mid-gap is 26% off. Any that it didn't find in the gap (2) count as at its edge. That missed our pass mark, since it lacked over a fifth of the levels. It gave no value for 1 more. As it's run here, against 33 measured levels of 4d and 5d metals on a site (21 in Si or Ge), this method was 0.12 eV off on average, or 10% of the gap (32% at worst), and mostly too high, where guessing mid-gap is 26% off. Any that it didn't find in the gap (6) count as at its edge. That passed our mark. For impurities of all sorts it missed our pass mark in Ge, since it lacked over a fifth of the levels and it often mistook the change from one guest to another: 30 levels were 24% of the gap off on average, and mostly too high. The tests of the method as it's run here weren't blind: the calculation, and our rules for which values count, were refined after results on those cases had been seen, though nothing was fitted to them."}, "values": {"host_band_gap_eV": 0.61, "stable_charges": [2, 1, 0, -1], "transition_levels": [{"charges": "+2/+1", "above_valence_band_eV": 0.18, "below_conduction_band_eV": 0.43}, {"charges": "+1/0", "above_valence_band_eV": 0.36, "below_conduction_band_eV": 0.25}, {"charges": "0/-1", "above_valence_band_eV": 0.49, "below_conduction_band_eV": 0.12}], "capture_of_a_carrier": {"charge_before": 0, "captures": "hole", "zero_phonon_line_eV": 0.36, "relaxation_energy_eV": 0.07, "mean_phonon_energy_meV": null, "huang_rhys_factor": null, "classical_barrier_to_nonradiative_capture_eV": null, "emission_peak_if_radiative_eV": 0.29, "emission_width_at_300_K_eV": 0.14}}}, "DD-RSH-CAM": {"method": {"name": "DD-RSH-CAM supercell at one k-point, with the atoms relaxed from where r²SCAN+rVV10 left them after a search in PBEsol, and corrected for its size, with r²SCAN+rVV10's changes of energy in a larger supercell of 117 atoms at four k-points", "program": "Our DFT code, after the semilocal runs in VASP 6.6.1, with our own scripts for the search, the relaxations and the size correction", "known_error": "As it's run here, against 9 measured levels of interstitials (all in Si or Ge), this method was 0.23 eV off on average, or 20% of the gap (54% at worst), and mostly too high, where guessing mid-gap is 26% off. Any that it didn't find in the gap (2) count as at its edge. That missed our pass mark, since it lacked over a fifth of the levels. It gave no value for 1 more. As it's run here, against 31 measured levels of 4d and 5d metals on a site (21 in Si or Ge), this method was 0.17 eV off on average, or 13% of the gap (32% at worst), and mostly too high, where guessing mid-gap is 25% off. Any that it didn't find in the gap (6) count as at its edge. That passed our mark. It gave no value for 2 more. For impurities of all sorts it missed our pass mark in Ge, since it lacked over a fifth of the levels and it often mistook the change from one guest to another: 30 levels were 23% of the gap off on average, and mostly too high. The tests of the method as it's run here weren't blind: the calculation, and our rules for which values count, were refined after results on those cases had been seen, though nothing was fitted to them."}, "values": {"host_band_gap_eV": 0.41, "stable_charges": [2, 1, 0, -1], "transition_levels": [{"charges": "+2/+1", "above_valence_band_eV": 0.05, "below_conduction_band_eV": 0.36}, {"charges": "+1/0", "above_valence_band_eV": 0.19, "below_conduction_band_eV": 0.23}, {"charges": "0/-1", "above_valence_band_eV": 0.41, "below_conduction_band_eV": 0.01}], "capture_of_a_carrier": {"charge_before": 1, "captures": "electron", "zero_phonon_line_eV": 0.23, "relaxation_energy_eV": 0.08, "mean_phonon_energy_meV": null, "huang_rhys_factor": null, "classical_barrier_to_nonradiative_capture_eV": null, "emission_peak_if_radiative_eV": null, "emission_width_at_300_K_eV": null}}}}, "agreement": "The functionals r²SCAN+rVV10, HSE06 and DD-RSH-CAM agree that this defect can turn positive (a donor level) or negative (an acceptor level), and that it is stable at a charge of +2, +1, 0 and −1. A level counts here however deep it is, and needn't dope the crystal. Of the levels that can be compared, (+2/+1) differs most: r²SCAN+rVV10, HSE06 and DD-RSH-CAM put it 38%, 30% and 12% of the way up their gaps, and differ by 26% of the gap. These results aren't independent: the hybrids start from r²SCAN+rVV10's structures and spins, or from each other's, and try no other charge, and r²SCAN+rVV10 takes HSE06's band edges. At a charge of 0 their spins differ, with a net moment of 0 μB in r²SCAN+rVV10, 2 μB in HSE06 and 2 μB in DD-RSH-CAM.", "formation_energy_from_the_elements_in_mid_gap": {"about": "The guest comes from its element at 0 K, and any atom that it replaces returns to its own, so no compound limits their chemical potentials. The Fermi level is in the middle of HSE06's gap, and each method has its own lowest charge there. The elements have r²SCAN's structures and magnetic orders in each method, but for weak moments and moves worth under 0.05 eV, and any change that r²SCAN found in a larger supercell is added in each. Unless it's noted otherwise, the r²SCAN and rev-vdW-DF2 values are VASP's, shifted by our DFT code's difference from it on single points in r²SCAN. The HSE06 value comes from the same code and supercells as its levels, with no dispersion forces. The rev-vdW-DF2 value comes from single points in VASP on r²SCAN's structures and spins, at each charge within 0.5 eV of the lowest in r²SCAN. HSE06's and rev-vdW-DF2's formation energies haven't been checked against measurements. The charge in mid-gap is +1 in r²SCAN+rVV10, +1 in HSE06, 0 in rev-vdW-DF2. HSE06's value rests on elemental Ru, and a hybrid is poorly suited to a metal with partly filled d bands.", "r²SCAN+rVV10": {"program": "VASP, shifted towards our DFT code", "charge": 1, "energy_eV": 1.34}, "HSE06": {"program": "our DFT code", "charge": 1, "energy_eV": 1.13, "by_charge_with_fermi_level_at_valence_band_top_eV": {"+2": 0.64, "+1": 0.82, "0": 1.18, "−1": 1.68}}, "rev-vdW-DF2": {"program": "VASP, shifted towards our DFT code", "charge": 0, "energy_eV": 1.36}, "agreement": {"on_the_sign": "they agree", "spread_eV": 0.23, "spread_as_percent_of_the_mean_size": 18}}, "explaining_quantities": {"about": "These are for the first supercell, and the charges that came out stable, except those whose energy is only an estimate. Each functional relaxes from the last one's structure, and stops once it's predicted to gain under 8 meV more (16 in r²SCAN, after its first step), so distances may be a few hundredths of an Å off its own minimum, or still the last one's. One k-point can split bonds that should be equal, by as much as 6% for a soft centre in a narrow gap, and so a splitting of that size doesn't show a real distortion. A guest's move off its site may be false too. Orbitals are Kohn–Sham ones at the supercell's one k-point, which misses the band edges, and count from that functional's own valence-band top with no correction for the cell's charge, so they aren't transition levels. The nearest atoms needn't all be bonded.", "host_band_edges_on_r²SCAN+rVV10's_structure_with_the_mean_potentials_aligned": {"r²SCAN+rVV10": {"valence_band_top_eV": 0.0, "conduction_band_bottom_eV": 0.29}, "HSE06": {"valence_band_top_eV": -0.22, "conduction_band_bottom_eV": 0.39}}, "host_static_permittivity_in_r²SCAN_principal_values": [36.9, 36.9, 52.2], "r²SCAN+rVV10": {"moments_and_shares": "within VASP's atomic spheres", "by_charge": {"+2": {"nearest_atoms_Å": {"Te": [2.54, 2.63, 2.65, 2.67, 2.75, 2.8]}, "largest_move_of_a_host_atom_Å": 0.38, "the_cell's_moment_μB": 0, "highest_filled_orbital": {"eV": -0.33, "percent_on_the_guest": 5}, "lowest_empty_orbital": {"eV": 0.04, "percent_on_the_guest": 26}}, "+1": {"nearest_atoms_Å": {"Te": [2.53, 2.64, 2.67, 2.68, 2.74, 2.74]}, "largest_move_of_a_host_atom_Å": 0.36, "the_cell's_moment_μB": 1, "moment_on_the_guest_μB": 0.32, "highest_filled_orbital": {"eV": -0.05, "percent_on_the_guest": 24}, "lowest_empty_orbital": {"eV": 0.14, "percent_on_the_guest": 27}}, "0": {"is_settled": false, "nearest_atoms_Å": {"Te": [2.53, 2.61, 2.62, 2.7, 2.7, 2.75]}, "largest_move_of_a_host_atom_Å": 0.32, "the_cell's_moment_μB": 0, "highest_filled_orbital": {"eV": 0.01, "percent_on_the_guest": 28}, "lowest_empty_orbital": {"eV": 0.28, "percent_on_the_guest": 35}}, "-1": {"nearest_atoms_Å": {"Te": [2.5, 2.64, 2.65, 2.66, 2.67, 2.78]}, "largest_move_of_a_host_atom_Å": 0.4, "the_cell's_moment_μB": 1, "moment_on_the_guest_μB": 0.5, "highest_filled_orbital": {"eV": 0.09, "percent_on_the_guest": 31}, "lowest_empty_orbital": {"eV": 0.38, "percent_on_the_guest": 31}}}}, "HSE06": {"moments_and_shares": "Hirshfeld's and Voronoi's, in our DFT code", "by_charge": {"+2": {"nearest_atoms_Å": {"Te": [2.54, 2.62, 2.65, 2.66, 2.71, 2.8]}, "largest_move_of_a_host_atom_Å": 0.35, "the_cell's_moment_μB": 0, "highest_filled_orbital": {"eV": -0.35, "percent_on_the_guest": 2}, "lowest_empty_orbital": {"eV": 0.4, "percent_on_the_guest": 18}}, "+1": {"nearest_atoms_Å": {"Te": [2.54, 2.62, 2.67, 2.68, 2.71, 2.72]}, "largest_move_of_a_host_atom_Å": 0.31, "the_cell's_moment_μB": 1, "moment_on_the_guest_μB": 0.42, "highest_filled_orbital": {"eV": -0.02, "percent_on_the_guest": 16}, "lowest_empty_orbital": {"eV": 0.54, "percent_on_the_guest": 23}}, "0": {"nearest_atoms_Å": {"Te": [2.56, 2.64, 2.67, 2.69, 2.69, 2.75]}, "largest_move_of_a_host_atom_Å": 0.28, "the_cell's_moment_μB": 2, "moment_on_the_guest_μB": 1.05, "highest_filled_orbital": {"eV": 0.07, "percent_on_the_guest": 18}, "lowest_empty_orbital": {"eV": 0.77, "percent_on_the_guest": 22}}, "-1": {"nearest_atoms_Å": {"Te": [2.49, 2.62, 2.63, 2.64, 2.65, 2.79]}, "largest_move_of_a_host_atom_Å": 0.39, "the_cell's_moment_μB": 1, "moment_on_the_guest_μB": 0.63, "highest_filled_orbital": {"eV": 0.18, "percent_on_the_guest": 13}, "lowest_empty_orbital": {"eV": 0.94, "percent_on_the_guest": 17}}}}, "DD-RSH-CAM": {"moments_and_shares": "Hirshfeld's and Voronoi's, in our DFT code", "by_charge": {"+2": {"nearest_atoms_Å": {"Te": [2.54, 2.62, 2.65, 2.66, 2.73, 2.8]}, "largest_move_of_a_host_atom_Å": 0.34, "the_cell's_moment_μB": 0, "highest_filled_orbital": {"eV": -0.34, "percent_on_the_guest": 2}, "lowest_empty_orbital": {"eV": 0.24, "percent_on_the_guest": 16}}, "+1": {"nearest_atoms_Å": {"Te": [2.54, 2.61, 2.68, 2.7, 2.73, 2.74]}, "largest_move_of_a_host_atom_Å": 0.31, "the_cell's_moment_μB": 1, "moment_on_the_guest_μB": 0.63, "highest_filled_orbital": {"eV": -0.13, "percent_on_the_guest": 14}, "lowest_empty_orbital": {"eV": 0.32, "percent_on_the_guest": 19}}, "0": {"nearest_atoms_Å": {"Te": [2.59, 2.66, 2.69, 2.7, 2.71, 2.78]}, "largest_move_of_a_host_atom_Å": 0.3, "the_cell's_moment_μB": 2, "moment_on_the_guest_μB": 1.29, "highest_filled_orbital": {"eV": -0.03, "percent_on_the_guest": 14}, "lowest_empty_orbital": {"eV": 0.64, "percent_on_the_guest": 18}}, "-1": {"nearest_atoms_Å": {"Te": [2.51, 2.63, 2.64, 2.65, 2.64, 2.79]}, "largest_move_of_a_host_atom_Å": 0.38, "the_cell's_moment_μB": 1, "moment_on_the_guest_μB": 0.79, "highest_filled_orbital": {"eV": 0.13, "percent_on_the_guest": 12}, "lowest_empty_orbital": {"eV": 0.7, "percent_on_the_guest": 9}}}}}, "structure": {"host": {"relaxed_in": "r²SCAN+rVV10", "relaxed_by": "our DFT code", "cell": {"a": 4.472, "c": 5.946}, "sites": [["Te", "3a", 0.2642, 0, "1/3"]], "starting_structure": "a measured one from the Crystallography Open Database"}, "defect_in_r²SCAN+rVV10": {"supercell_vectors_Å": [[-13.417, 0.0, 0.0], [-6.708, -11.619, 0.0], [-6.708, 3.873, 11.891]], "the_16_nearest_atoms_from_the_guest_by_charge_Å": {"+2": [["Te", -0.17, -2.47, -0.56], ["Te", -2.09, -0.32, 1.56], ["Te", 2.14, -0.51, 1.49], ["Te", -0.47, 0.66, -2.54], ["Te", 2.19, 1.62, -0.41], ["Te", -2.11, 1.78, -0.42], ["Te", -0.56, 0.83, 3.71], ["Te", -0.04, 3.62, 1.7], ["Te", 1.9, -3.28, -2.43], ["Te", -0.07, -4.39, 1.68], ["Te", 4.01, 0.63, -2.41], ["Te", 2.18, -0.41, -4.32], ["Te", -2.86, -3.25, -2.39], ["Te", 4.41, -2.2, -0.4], ["Te", -4.51, -2.16, -0.38], ["Te", -2.41, -0.53, -4.37]], "+1": [["Te", -0.09, -2.47, -0.55], ["Te", -2.08, -0.33, 1.6], ["Te", -0.39, 0.64, -2.56], ["Te", 2.16, -0.53, 1.5], ["Te", -2.06, 1.74, -0.44], ["Te", 2.21, 1.56, -0.44], ["Te", -0.43, 0.78, 3.71], ["Te", 0.01, 3.56, 1.68], ["Te", 1.97, -3.28, -2.41], ["Te", -0.01, -4.41, 1.68], ["Te", 4.07, 0.59, -2.42], ["Te", -2.79, -3.26, -2.39], ["Te", 2.27, -0.48, -4.36], ["Te", -4.44, -2.18, -0.38], ["Te", 4.47, -2.18, -0.39], ["Te", -2.34, -0.55, -4.4]], "0, not settled": [["Te", -2.14, -1.25, 0.51], ["Te", 0.71, -1.92, -1.63], ["Te", 0.69, 0.01, 2.53], ["Te", -1.57, 1.58, -1.52], ["Te", 2.53, -0.86, 0.41], ["Te", 0.22, 2.72, 0.38], ["Te", 0.8, 0.07, -3.75], ["Te", 3.01, 1.8, -1.67], ["Te", -3.86, 0.09, 2.38], ["Te", -3.87, -2.2, -1.66], ["Te", -1.55, 3.86, 2.35], ["Te", -1.51, -3.97, 2.33], ["Te", 0.25, -4.89, 0.34], ["Te", -1.62, 1.76, 4.36], ["Te", 0.67, -2.29, 4.4], ["Te", -4.15, 2.81, 0.34]], "-1": [["Te", -0.02, -2.45, -0.52], ["Te", -1.96, -0.34, 1.73], ["Te", -0.28, 0.72, -2.53], ["Te", 2.12, -0.49, 1.52], ["Te", -1.96, 1.77, -0.4], ["Te", 2.21, 1.63, -0.4], ["Te", -0.24, 0.79, 3.76], ["Te", 0.04, 3.53, 1.68], ["Te", 2.03, -3.24, -2.37], ["Te", 0.04, -4.39, 1.72], ["Te", 4.12, 0.66, -2.34], ["Te", -2.67, -3.22, -2.33], ["Te", -4.33, -2.15, -0.31], ["Te", -2.24, -0.52, -4.35], ["Te", 4.51, -2.05, -0.32], ["Te", 2.4, -0.47, -4.35]]}}}, "notes": {"on all the methods": ["Charges from +4 to −2 were calculated, in a supercell of 54 atoms whose images lie 13.4 Å apart. There, at one mean-value k-point, away from Γ, VASP relaxed 82 defect structures with PBEsol, and then, with r²SCAN+rVV10, the best at each charge that the defect held. A relaxation stops, often at its first step in the second functional, once it is predicted to gain under 4 meV more in the first or 8 meV in the second (16 after its first step), and that gain is counted. One that runs out of steps may have up to 50 meV left. The size correction (after Kumagai and Oba) uses a static permittivity of 37 to 52 by axis. Across a direct gap of only 0.37 eV that permittivity may be too large, and so the correction too small. It may also be unconverged. Of the structures in PBEsol, 60 began from random places, at charges of +2, +1, 0, −1 and −2, and one of these came to no usable end. Where PBEsol left other forms near the best there, the lowest few were relaxed in r²SCAN+rVV10 too. That stage, with its finds carried to nearby charges, lowered the first supercell's own state by 0.22 eV at +2, 0.13 eV at +1, 0.10 eV at 0 and 0.17 eV at −1.", "Only its likeliest places and some random ones were calculated, so a lower one may have been missed.", "A guest that takes a host atom's site, and leaves that atom between the others, can count as this defect too, but the search often misses such forms. The values aren't compared with those of the two as separate defects, which may cost less.", "Only the nearest neighbours are listed, so longer bonds may be left out.", "Every value leaves out spin–orbit coupling, which in r²SCAN+rVV10 narrows the host's gap by 0.18 eV (56%).", "The host was relaxed with its symmetry kept. On a coarser k-mesh that both codes took, VASP's gap with the supercell's PAW files differs from our DFT code's in HSE06 by −0.056 eV (−9.1%), and in DD-RSH-CAM by −0.037 eV (−9.0%). The conduction-band bottom is set by our DFT code's gap, so depths below it from VASP's cells would change by as much against VASP's own.", "DD-RSH-CAM's share of exact exchange comes from the electronic permittivity in r²SCAN, and wasn't made self-consistent. Fitted to the screening in the random-phase approximation on r²SCAN's bands, its inverse range is 1.17 Å⁻¹.", "Spin–orbit coupling closes the host's gap in r²SCAN, or nearly does, and may invert its bands, so that gap's change may understate how far the edges move.", "The search can still miss a lower structure. In 91 settled defects of a random sample, twelve further random starting structures at each charge that they held lowered the least energy at some Fermi level by over 0.1 eV in 11, in r²SCAN's first supercell. The median of those falls was 0.4 eV (17% of the gap), and the largest 1.9 eV. Counting unstable charges too, 27 of 424 states fell by over 0.1 eV. This record's values include no such further random structures.", "At a charge of +2, +1, 0 and −1, the stage with random starts replaced the search's earlier state, for a gain of under 0.5 eV. That earlier state didn't go on to any larger supercell or hybrid, where it could be the lower. ", "To scale any error here, 0.1 eV is 16% of this crystal's gap in HSE06. The tests and other runs of ours that the methods' notes cite mostly used earlier builds of the programs."], "on r²SCAN+rVV10": ["Aligned by the mean electrostatic potential, HSE06's valence-band top lies 0.22 eV below r²SCAN+rVV10's, and its conduction-band bottom 0.10 eV above r²SCAN+rVV10's, whose gap is 0.29 eV with the supercell's settings. Unless it is said below, a deep level stays put while those edges move, so its depth changes by that edge's shift.", "With r²SCAN+rVV10, VASP also relaxed the states that are stable or nearly so in a larger supercell, of 117 atoms whose images lie 17.2 Å apart, and corrected them likewise. That changed their energies by −0.20 eV at +2, −0.10 eV at +1, +0.01 eV at 0 and +0.06 eV at −1. In that cell they and the perfect crystal were last relaxed with four k-points in place of one, which by itself changed their energies by up to 0.02 eV. The results include those changes, while the structures and the relaxation that follows a capture are the first cell's. Any other charge takes the change of the nearest one that was repeated. Counting from the valence-band top, the first cell alone gave (+2/+1) at 0.12 eV; (+1/0) at 0.27 eV; (0/−1) at 0.40 eV. A still larger cell might move (+2/+1) and (+1/0) by up to as much again, either way.", "At a charge of +2, it has 6 Te at 2.54 to 2.80 Å. At a charge of +1, with one unpaired electron and 42% of the atoms' spin on one Ru, it has 6 Te at 2.53 to 2.74 Å. At a charge of 0, it has 6 Te at 2.53 to 2.75 Å. At a charge of −1, with one unpaired electron and 64% of the atoms' spin on one Ru, it has 6 Te at 2.50 to 2.78 Å.", "From its element at 0 K, whatever else that would form, it costs 1.24 eV less.", "At a charge of 0 the defect can capture a hole from the valence-band top, which frees 0.38 eV. The atoms then move, by 2.8 amu^½ Å in mass-weighted distance, and give 0.06 eV to phonons, so the emission peaks at 0.32 eV. They relax too little within the cell for the phonons' energy to be told from noise, but by a classical estimate the band is 0.13 eV wide at half its height at 300 K. As it came, that energy is 13 meV, for a Huang–Rhys factor of 4.7, which is only for information. The two states' parabolas cross 0.41 eV up, which is the classical barrier to capture without light. Any error in HSE06's gap passes into these energies. This isn't the light of a transition within Ru's own d or f shells, which wasn't calculated. With so little relaxation the barrier can't be told from noise either. In our tests of an earlier version of this method in GaN, emission peaks were 0.15 to 0.9 eV too low, or 4 to 26% of its gap.", "Where Ru has a partly filled d or f shell, its levels are less sure, since r²SCAN misplaces such a shell. The spin isn't settled, since in the first supercell, with two unpaired electrons the charge of 0 lies only about 0.04 eV higher than with none. That near the valence-band top, and at so high a charge, (+2/+1) may not lie in the gap at all, given the error of the correction for the cell's size.", "At a charge of −2, where it isn't stable, the last carriers may be the band's own, which only so small a cell holds near the defect. The charges +1 and 0 are stable by 0.08 eV at most, which is within this method's error, so they may not all be stable.", "The chemical potentials rest on energies at 0 K in r²SCAN+rVV10, by our DFT code, of the elements, the host and any competing phases, each relaxed within its symmetry and searched for lower magnetic states in small cells. Those phases were picked from lists of known and predicted crystals by earlier calculations and learned potentials' estimates, so one may have been missed. Unmeasured cells that seem to be only the host with a little of the guest weren't counted."], "on HSE06": ["Our DFT code then relaxed the perfect cell and six of the defect's structures in HSE06, on the same lattice but without dispersion forces. The perfect cell's atoms moved by up to 0.03 Å, which gained 0.23 eV, and the defect's structures were given the same moves beforehand. The valence-band top and the gap of 0.61 eV are HSE06's by our DFT code for the crystal's own cell, whose atoms were relaxed likewise, but on a k-mesh and with its symmetry kept. That hardly changed the gap.", "At each structure's end our DFT code searched for a lower electronic state, with the net spin free. The atoms were held in that search, so it can miss a state that is lower only once they have moved. For the states that count it found none more than 0.03 eV lower.", "With r²SCAN+rVV10, VASP also relaxed the states that are stable or nearly so in a larger supercell, of 117 atoms whose images lie 17.2 Å apart, and corrected them likewise. That changed their energies by −0.20 eV at +2, −0.10 eV at +1, +0.01 eV at 0 and +0.06 eV at −1. In that cell they and the perfect crystal were last relaxed with four k-points in place of one, which by itself changed their energies by up to 0.02 eV. HSE06 wasn't run in that cell, and its energies at those charges are given the same changes. A still larger cell might move a level by up to as much again, either way. Any other charge takes the change of the nearest one that was repeated.", "As the Fermi level rises through the gap, the defect's charge goes from +2 to +1, then 0, then −1. (+2/+1) lies 0.18 eV above the valence-band top and 0.43 eV below the conduction-band bottom. (+1/0) lies 0.36 eV above the valence-band top and 0.25 eV below the conduction-band bottom. (0/−1) lies 0.49 eV above the valence-band top and 0.12 eV below the conduction-band bottom.", "Counting from the valence-band top, the study from r²SCAN+rVV10's energies, in the same gap, has (+2/+1) at 0.23 eV; (+1/0) at 0.38 eV; (0/−1) at 0.45 eV.", "At a charge of +2, it has 6 Te at 2.54 to 2.80 Å. At a charge of +1, with one unpaired electron and 41% of the atoms' spin on one Ru, it has 6 Te at 2.54 to 2.72 Å. At a charge of 0, with two unpaired electrons and 53% of the atoms' spin on one Ru, it has 6 Te at 2.56 to 2.75 Å. At a charge of −1, with one unpaired electron and 61% of the atoms' spin on one Ru, it has 6 Te at 2.49 to 2.79 Å.", "The defect's own relaxation in HSE06 gained 0.04 eV at +2, 0.04 eV at +1, 0.04 eV at 0, 0.05 eV at −1 and 0.14 eV at −2.", "At a charge of 0 the defect can capture a hole from the valence-band top, which frees 0.36 eV. The atoms then move, by 3.1 amu^½ Å in mass-weighted distance, and give 0.07 eV to phonons, so the emission peaks at 0.29 eV. They relax too little within the cell for the phonons' energy to be told from noise, but by a classical estimate the band is 0.14 eV wide at half its height at 300 K. As it came, that energy is 10 meV, for a Huang–Rhys factor of 7.1, which is only for information. The two states' parabolas cross 0.30 eV up, which is the classical barrier to capture without light. Any error in HSE06's gap passes into these energies. This isn't the light of a transition within Ru's own d or f shells, which wasn't calculated. With so little relaxation the barrier can't be told from noise either. This hybrid's light, as it's calculated here, wasn't checked against measurement. This capture's relaxation rests on one k-point in the first supercell, and has no usable check on more. ", "Where Ru has a partly filled d or f shell, its levels are less sure, since its starting structures and spins come from semilocal functionals, and a hybrid too can misplace such a shell. That near the valence-band top, and at so high a charge, (+2/+1) may not lie in the gap at all, given the error of the correction for the cell's size.", "The charges +1 and 0 are stable by 0.09 eV at most, which is within this method's error, so they may not all be stable."], "on DD-RSH-CAM": ["Our DFT code then relaxed the perfect cell and six of the defect's structures in DD-RSH-CAM, on the same lattice but without dispersion forces. The perfect cell's atoms moved by up to 0.01 Å, which gained 0.02 eV, and the defect's structures were given the same moves beforehand. The valence-band top and the gap of 0.41 eV are DD-RSH-CAM's by our DFT code for the crystal's own cell, whose atoms were relaxed likewise, but on a k-mesh and with its symmetry kept. That hardly changed the gap. DD-RSH-CAM's share of exact exchange falls from 100% at short range to 3% at long range, which is the inverse of the crystal's electronic permittivity, and is half way between at 0.4 Å.", "At each structure's end our DFT code searched for a lower electronic state, with the net spin free. The atoms were held in that search, so it can miss a state that is lower only once they have moved. At a charge of 0 the state that counts is that search's, with two unpaired electrons, and lies 0.13 eV below the state with no net spin from which the search began, which is part of its gain on relaxing.", "With r²SCAN+rVV10, VASP also relaxed the states that are stable or nearly so in a larger supercell, of 117 atoms whose images lie 17.2 Å apart, and corrected them likewise. That changed their energies by −0.20 eV at +2, −0.10 eV at +1, +0.01 eV at 0 and +0.06 eV at −1. In that cell they and the perfect crystal were last relaxed with four k-points in place of one, which by itself changed their energies by up to 0.02 eV. DD-RSH-CAM wasn't run in that cell, and its energies at those charges are given the same changes. A still larger cell might move a level by up to as much again, either way. Any other charge takes the change of the nearest one that was repeated.", "As the Fermi level rises through the gap, the defect's charge goes from +2 to +1, then 0, then −1. (+2/+1) lies 0.05 eV above the valence-band top and 0.36 eV below the conduction-band bottom. (+1/0) lies 0.19 eV above the valence-band top and 0.23 eV below the conduction-band bottom. (0/−1) lies 0.41 eV above the valence-band top and 0.01 eV below the conduction-band bottom.", "Counting from the valence-band top, the study from r²SCAN+rVV10's energies, in HSE06's gap of 0.6 eV, has (+2/+1) at 0.23 eV; (+1/0) at 0.38 eV; (0/−1) at 0.45 eV. That puts (+2/+1) 0.39 eV, (+1/0) 0.23 eV and (0/−1) 0.16 eV below HSE06's conduction-band bottom.", "At a charge of +2, it has 6 Te at 2.54 to 2.80 Å. At a charge of +1, with one unpaired electron and 56% of the atoms' spin on one Ru, it has 6 Te at 2.54 to 2.74 Å. At a charge of 0, with two unpaired electrons and 64% of the atoms' spin on one Ru, it has 6 Te at 2.59 to 2.78 Å. At a charge of −1, with one unpaired electron and 73% of the atoms' spin on one Ru, it has 6 Te at 2.51 to 2.79 Å.", "The defect's own relaxation in DD-RSH-CAM gained 0.02 eV at +2, 0.03 eV at +1, 0.16 eV at 0, 0.03 eV at −1 and 0.04 eV at −2.", "At a charge of +1 the defect can capture an electron from the conduction-band bottom, which frees 0.23 eV. The atoms then move, by 3.5 amu^½ Å in mass-weighted distance, and give 0.08 eV to phonons, so the emission peaks at 0.14 eV. They relax too little within the cell for the phonons' energy to be told from noise, but by a classical estimate the band is 0.15 eV wide at half its height at 300 K. As it came, that energy is 10 meV, for a Huang–Rhys factor of 7.9, which is only for information. The two states' parabolas cross 0.06 eV up, which is the classical barrier to capture without light. Any error in DD-RSH-CAM's gap passes into these energies. This isn't the light of a transition within Ru's own d or f shells, which wasn't calculated. With so little relaxation the barrier can't be told from noise either. By these energies so much of what the capture frees goes to phonons that it would hardly give light, so its peak and width are only for information. This hybrid's light, as it's calculated here, wasn't checked against measurement. This capture's relaxation rests on one k-point in the first supercell, and has no usable check on more. ", "Where Ru has a partly filled d or f shell, its levels are less sure, since its starting structures and spins come from semilocal functionals, and a hybrid too can misplace such a shell. That near the valence-band top, and at so high a charge, (+2/+1) may not lie in the gap at all, given the error of the correction for the cell's size.", "The charges +1 and 0 are stable by 0.11 eV at most, which is within this method's error, so they may not all be stable. The level (0/−1) lies so near the conduction-band bottom that the charge −1 may not be stable."]}, "run_times": ["HSE06 single point, with a search for lower states, in our DFT code, 2 runs (54 to 55 atoms): 360 to 607 s each on 8 vCPUs (AMD EPYC).", "HSE06 relaxation, with a search for lower states, in our DFT code, 9 runs (54 to 55 atoms): 273 to 3,520 s each on 8 vCPUs (AMD EPYC, Intel Xeon).", "HSE06 band edges of the host in our DFT code, 2 runs (3 atoms): 27 to 56 s each on 16 vCPUs (Intel Xeon).", "HSE06 relaxation of the host's own cell in our DFT code (3 atoms): 12 s on 8 vCPUs (AMD EPYC).", "DD-RSH-CAM single point, with a search for lower states, in our DFT code, 2 runs (54 to 55 atoms): 403 to 997 s each on 8 vCPUs (AMD EPYC, Intel Xeon).", "DD-RSH-CAM relaxation, with a search for lower states, in our DFT code, 8 runs (54 to 55 atoms): 310 to 5,896 s each on 8 vCPUs (AMD EPYC, Intel Xeon).", "DD-RSH-CAM band edges of the host in our DFT code, 2 runs (3 atoms): 38 to 69 s each on 16 vCPUs (Intel Xeon).", "DD-RSH-CAM relaxation of the host's own cell in our DFT code (3 atoms): 31 s on 8 vCPUs (Intel Xeon).", "HSE06 single point of a reference in our DFT code (2 atoms): 35 s on 8 vCPUs (AMD EPYC).", "r²SCAN+rVV10 single point, with a search for lower states, in our DFT code, 5 runs (54 to 55 atoms): 63 to 298 s each on 8 vCPUs (AMD EPYC, Intel Xeon).", "r²SCAN+rVV10 single point of a reference in our DFT code (2 atoms): 4 s on 8 vCPUs (AMD EPYC)."]}